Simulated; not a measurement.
{"conductor": "TaSi2 (C40)", "space_group": "P6_222 (180)", "shape": "a free-standing (10-10) film with both faces ending in Si that, as cut, lies 0.66 Å above the next layer, of Si", "atoms_in_the_bare_cut's_repeat": "Ta2Si6", "nominal_thickness_nm_at_r²SCAN's_lattice": 0.37, "series": ["The (10-10) films of TaSi2 (C40) with both faces ending in Si that, as cut, lies 0.66 Å above the next layer, of Si"], "about": "The ballistic conductance counts the channels that are open along the current, with the atoms at rest. It's the most that this perfect periodic structure could pass, with ideal contacts, and isn't a resistivity: a real line conducts far less once it's longer than a mean free path, and roughness can scatter its surface's states most.", "method": "Plane-wave PAW DFT in VASP, in r²SCAN, PBEsol, RPBE and PBEsol+SOC, at 450 eV, with the datasets Si and Ta_pv, about 15 Å of vacuum and no dipole correction. The structure is r²SCAN's, and in PBEsol and RPBE it's scaled evenly to that method's own bulk volume, without being relaxed again. PBEsol+SOC adds spin–orbit coupling to PBEsol's converged potential, without further self-consistency. The self-consistent run, which gives the work function, has a Gaussian smearing of 0.06 eV, and k-points that span 60 Å or more. In its fixed potential we took the bands and their slopes at 790 k-points in r²SCAN, on a mesh that is 4 times as fine near the Fermi level. Our own script then continued each level linearly across its cell of that mesh, found the chemical potential at 300 K, and averaged the number of open channels over the electrons' energies. The bulk's values are calculated likewise, along the same direction. The nominal thickness is that of a layer that holds the conductor's atoms at the bulk's mean volume for an atom. The excess energy is at 0 K, over as much of the bulk crystal as its atoms make, with the rest as diamond Si. That is a lower bound, as the conductor may form a richer compound before it can stand beside that element. 1 fΩ m² is 10⁻¹⁵ Ω m², and one quantum is 77.5 µS.", "structure_found_by": "It's a flat cut through the crystal. It keeps r²SCAN's bulk lattice along its plane, in the shortest repeat. PBEsol relaxed all its atoms, both as cut and from a shaken start with no symmetry. The shaken one ended no lower, to within 5 meV, so r²SCAN then relaxed the other. Longer repeats and other packings weren't searched, so it needn't be the lowest form, and a real film might reconstruct or break up. r²SCAN's relaxation has 0.1 eV of smearing, and k-points that span 40 Å or more. With those it also tried a start with parallel moments and one with mixed signs. No moment of 0.1 μB stayed that lowers the cell by 3 meV, so the final runs start with no spin.", "tests": "Our sums gave free electrons' exact conductance within 1% in one, two and three dimensions, but they can miscount at a node or a small gap, usually upwards, unless the mesh there is very fine. Several metals' bulk conductances are within about 1% of those that a second code, our DFT code, gave by another method, and CoSi's and CuAl2's within 3%. A finer mesh moved most tested bulks' by at most about 1%. In seven films, of Cu, Ru, Mo, NiAl, MoP, CoSi and NbAs, a cutoff of 600 eV, 5 Å more vacuum, denser k-points or a finer mesh for the bands moved r²SCAN's conductance by at most 1.1%, its excess energy by 0.4% and its work function by 0.03 eV (0.7%). ", "lab_check": "The conductance hasn't been checked against measurements. The work functions missed our check, on 24 clean faces of ten elements, in films of 1.5 nm or more, against Derry, Kern and Worth's recommended values (as arXiv:1902.07811 quotes them). On average r²SCAN's were 0.28 eV (5.9%) off, PBEsol's 0.20 eV (4.2%) and RPBE's 0.41 eV (8.7%), mostly too low, where our mark was 5%. Their changes between faces were 38 to 43% off, against a mark of 35%, though about 89% had the right sign.", "results": {"r²SCAN": {"ballistic_conductance_along": {"[1-210]": {"in_quanta_of_2e2_over_h_per_nm_of_width": 2.68, "per_area_of_the_cross_section_per_fOhm_m2": 0.565, "the_bulk's_per_fOhm_m2": 0.373, "over_the_bulk's": 1.51, "quanta_with_the_chemical_potential_shifted_by_eV": {"-0.2": 2.75, "-0.1": 2.42, "+0.1": 2.83, "+0.2": 2.62}, "conductivity_over_the_bulk's_if_all_states_had_one_lifetime": 1.59}, "[0001]": {"in_quanta_of_2e2_over_h_per_nm_of_width": 2.0, "per_area_of_the_cross_section_per_fOhm_m2": 0.421, "the_bulk's_per_fOhm_m2": 0.333, "over_the_bulk's": 1.26, "quanta_with_the_chemical_potential_shifted_by_eV": {"-0.1": 1.64, "+0.1": 2.07, "+0.2": 2.24}, "conductivity_over_the_bulk's_if_all_states_had_one_lifetime": 1.24}}, "density_of_states_at_the_chemical_potential_per_eV_and_atom_of_the_conductor": 0.449, "the_bulk's_density_of_states": 0.301, "work_function_eV": 4.5, "excess_energy_eV_per_atom": 0.849, "excess_energy_per_nominal_surface_J_m2": 1.73}, "PBEsol": {"lengths_scaled_by": 0.9975, "ballistic_conductance_along": {"[1-210]": {"in_quanta_of_2e2_over_h_per_nm_of_width": 2.96, "per_area_of_the_cross_section_per_fOhm_m2": 0.624, "the_bulk's_per_fOhm_m2": 0.374, "over_the_bulk's": 1.67, "quanta_with_the_chemical_potential_shifted_by_eV": {"-0.2": 3.19, "-0.1": 2.88, "+0.1": 2.96, "+0.2": 2.6}, "conductivity_over_the_bulk's_if_all_states_had_one_lifetime": 1.79}, "[0001]": {"in_quanta_of_2e2_over_h_per_nm_of_width": 2.13, "per_area_of_the_cross_section_per_fOhm_m2": 0.45, "the_bulk's_per_fOhm_m2": 0.344, "over_the_bulk's": 1.31, "quanta_with_the_chemical_potential_shifted_by_eV": {"-0.2": 2.16, "-0.1": 2.0, "+0.1": 2.1, "+0.2": 1.95}, "conductivity_over_the_bulk's_if_all_states_had_one_lifetime": 1.3}}, "density_of_states_at_the_chemical_potential_per_eV_and_atom_of_the_conductor": 0.511, "the_bulk's_density_of_states": 0.326, "work_function_eV": 4.55, "excess_energy_eV_per_atom": 0.888, "excess_energy_per_nominal_surface_J_m2": 1.82}, "RPBE": {"lengths_scaled_by": 1.0097, "ballistic_conductance_along": {"[1-210]": {"in_quanta_of_2e2_over_h_per_nm_of_width": 2.59, "per_area_of_the_cross_section_per_fOhm_m2": 0.54, "the_bulk's_per_fOhm_m2": 0.37, "over_the_bulk's": 1.46, "quanta_with_the_chemical_potential_shifted_by_eV": {"-0.2": 3.19, "-0.1": 3.08, "+0.1": 2.85, "+0.2": 2.61}, "conductivity_over_the_bulk's_if_all_states_had_one_lifetime": 1.65}, "[0001]": {"in_quanta_of_2e2_over_h_per_nm_of_width": 2.21, "per_area_of_the_cross_section_per_fOhm_m2": 0.46, "the_bulk's_per_fOhm_m2": 0.333, "over_the_bulk's": 1.38, "quanta_with_the_chemical_potential_shifted_by_eV": {"-0.2": 2.24, "-0.1": 2.24, "+0.1": 2.12, "+0.2": 1.95}, "conductivity_over_the_bulk's_if_all_states_had_one_lifetime": 1.38}}, "density_of_states_at_the_chemical_potential_per_eV_and_atom_of_the_conductor": 0.444, "the_bulk's_density_of_states": 0.338, "work_function_eV": 4.46, "excess_energy_eV_per_atom": 0.747, "excess_energy_per_nominal_surface_J_m2": 1.5}, "PBEsol+SOC": {"lengths_scaled_by": 0.9975, "ballistic_conductance_along": {"[1-210]": {"in_quanta_of_2e2_over_h_per_nm_of_width": 3.05, "per_area_of_the_cross_section_per_fOhm_m2": 0.644, "the_bulk's_per_fOhm_m2": 0.372, "over_the_bulk's": 1.73, "quanta_with_the_chemical_potential_shifted_by_eV": {"-0.2": 3.16, "-0.1": 2.9, "+0.1": 2.98, "+0.2": 2.68}, "conductivity_over_the_bulk's_if_all_states_had_one_lifetime": 1.82}, "[0001]": {"in_quanta_of_2e2_over_h_per_nm_of_width": 2.06, "per_area_of_the_cross_section_per_fOhm_m2": 0.434, "the_bulk's_per_fOhm_m2": 0.337, "over_the_bulk's": 1.29, "quanta_with_the_chemical_potential_shifted_by_eV": {"-0.2": 2.0, "-0.1": 1.95, "+0.1": 2.01, "+0.2": 1.79}, "conductivity_over_the_bulk's_if_all_states_had_one_lifetime": 1.18}}, "density_of_states_at_the_chemical_potential_per_eV_and_atom_of_the_conductor": 0.521, "the_bulk's_density_of_states": 0.339}}, "agreement_on_the_conductance_per_area": {"[1-210]": {"range_across_methods_as_percent_of_their_mean": 17, "it_is": "above the bulk's in every method"}, "[0001]": {"range_across_methods_as_percent_of_their_mean": 9, "it_is": "above the bulk's in every method"}}, "inside_the_film": {"about": "In r²SCAN. The shares of the conductance along [1-210] weigh each state by its projections on the atoms' spheres, which favour d orbitals.", "layers": 5, "spacings_of_the_top_layers_in_the_bulk_and_here_A": [[0.656, 0.861], [0.76, 0.405], [0.76, 0.405]], "percent_of_the_conductance_by_layer_from_the_top": [["Si2", 9.7], ["Si", 5.2], ["Ta2", 70.1], ["Si", 5.2], ["Si2", 9.7]]}, "structure_in_r²SCAN": {"repeat_A": [[4.7827, 0.0, 0.0], [0.0, 6.5561, 0.0]], "currents'_directions": {"[1-210]": [1.0, 0.0, 0.0], "[0001]": [0.0, 1.0, 0.0]}, "atoms_A": [["Si", 6.036, 3.011, 7.634], ["Si", 3.529, 5.731, 7.634], ["Si", 4.783, 7.649, 8.495], ["Ta", 3.587, 3.414, 8.9], ["Ta", 1.196, 5.328, 8.9], ["Si", 2.391, 7.649, 9.305], ["Si", 3.645, 5.731, 10.166], ["Si", 1.138, 3.011, 10.166]]}, "run_times": ["r²SCAN relaxation of a bulk crystal, in VASP, 4 runs (2 to 9 atoms): 14 to 241 s each on 16 vCPUs (AMD EPYC, Intel Xeon).", "r²SCAN bands of a bulk crystal, in VASP (9 atoms): 383 s on 32 vCPUs (Intel Xeon).", "PBEsol relaxation of a bulk crystal, in VASP, 4 runs (2 to 9 atoms): 5 to 92 s each on 16 vCPUs (AMD EPYC, Intel Xeon).", "PBEsol bands of a bulk crystal, in VASP (9 atoms): 187 s on 32 vCPUs (AMD EPYC).", "RPBE relaxation of a bulk crystal, in VASP, 4 runs (2 to 9 atoms): 10 to 143 s each on 16 vCPUs (AMD EPYC, Intel Xeon).", "RPBE bands of a bulk crystal, in VASP (9 atoms): 181 s on 32 vCPUs (AMD EPYC).", "PBEsol bands with spin–orbit coupling of a bulk crystal, in VASP (9 atoms): 596 s on 32 vCPUs (AMD EPYC).", "PBEsol relaxation of a film, in VASP, 2 runs (8 atoms): 128 to 235 s each on 16 vCPUs (AMD EPYC, Intel Xeon).", "r²SCAN relaxation of a film, in VASP (8 atoms): 281 s on 16 vCPUs (AMD EPYC).", "r²SCAN single point of a film, in VASP, 2 runs (8 atoms): 238 to 337 s each on 16 vCPUs (AMD EPYC).", "r²SCAN bands of a film, in VASP (8 atoms): 4,499 s on 16 vCPUs (AMD EPYC).", "r²SCAN single point of a bulk crystal, in VASP, 2 runs (2 to 9 atoms): 27 to 400 s each on 16 vCPUs (AMD EPYC, Intel Xeon).", "PBEsol bands of a film, in VASP (8 atoms): 1,661 s on 16 vCPUs (AMD EPYC).", "PBEsol single point of a bulk crystal, in VASP, 2 runs (2 to 9 atoms): 9 to 136 s each on 16 vCPUs (Intel Xeon).", "RPBE bands of a film, in VASP (8 atoms): 2,320 s on 16 vCPUs (AMD EPYC).", "RPBE single point of a bulk crystal, in VASP, 2 runs (2 to 9 atoms): 9 to 171 s each on 16 vCPUs (AMD EPYC).", "PBEsol bands with spin–orbit coupling of a film, in VASP (8 atoms): 5,436 s on 16 vCPUs (Intel Xeon)."]}